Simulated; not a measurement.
{"formula": "Cr4As3", "space_group": "Cm", "property": "surface energy and work function", "of": {"face": "(0 0 1)", "terminations": ["Cr, with CrAs at 1.37 Å beneath it as cut", "CrAs, with As at 0.60 Å beneath it as cut"]}, "method": {"name": "r²SCAN on a slab", "program": "dft", "known_error": "In our r²SCAN tests on four faces of Fe and Ni, work functions were 0.25 to 1.0 eV too low, and Fe's mean surface energy matched measurement; other magnets' are untested."}, "notes": ["The slab was started in the crystal's magnetic order, and no other was tried at the face.", "The surface stress is rough: in our test on one face of a metal, it went from 0.8 to 1.9 N/m with the mesh and the thickness.", "The moments are sizes, for each element's outermost atoms, however deep those lie. Each is within a sphere whose radius is about 0.4 of its atom's shortest bond, so a change in that bond at the face changes the value by that alone.", "The cut breaks 20.6 Cr–As (2.53 to 2.64 Å) and 4.1 Cr–Cr (2.78 Å) bonds per nm², for the two new faces together.", "The slab's two sides differ, so its energy and stress are their means, and any pair of numbers is in the order of the terminations.", "The slab is bare and stoichiometric. A learned potential (PET-OMat) chose its cut and starting positions, from which r²SCAN relaxed it, with its middle held. A reconstruction may have been missed, and no other thickness was tried.", "The remaining notes are on the crystal's structure and ground state.", "r²SCAN puts the magnetic metals Cr, Fe and Co too low in energy beside many of their compounds, so one that has been made can seem unstable, most of all where that element is among its competing phases.", "r²SCAN can give a metal moments that are too large, or that the real one lacks, and can choose the wrong order.", "r²SCAN's large moments on Cr made several metals' volumes over 5% too large in our tests."], "caution": "The crystal's structure or ground state is in some doubt; see the notes after the results.", "structure": {"cell": {"a": 13.219, "b": 3.666, "c": 9.671, "beta": 103.64}, "sites": [["Cr", "2a", 0, 0, 0], ["Cr", "2a", 0.0008, 0, 0.5097], ["Cr", "2a", 0.223, 0, 0.654], ["Cr", "2a", 0.3509, 0, 0.0442], ["Cr", "2a", 0.4364, 0, 0.7728], ["Cr", "2a", 0.5667, 0, 0.214], ["Cr", "2a", 0.6565, 0, 0.9545], ["Cr", "2a", 0.7757, 0, 0.3352], ["As", "2a", 0.0716, 0, 0.7779], ["As", "2a", 0.1889, 0, 0.1516], ["As", "2a", 0.3605, 0, 0.5064], ["As", "2a", 0.6364, 0, 0.4847], ["As", "2a", 0.8137, 0, 0.8389], ["As", "2a", 0.936, 0, 0.2311]], "relaxed_in": "r²SCAN", "starting_structure": "a measured one from the Crystallography Open Database", "slab": {"atoms": 56, "thickness_A": 18.8, "surface_cell": {"a": 3.67, "b": 13.22, "gamma": 90.0}}}, "values": {"mean_surface_energy_J_per_m2": 1.01, "work_function_eV": [3.8, 4.83], "mean_tensile_surface_stress_averaged_over_directions_N_per_m": -0.1, "outer_atoms_move_out_from_slab_middle_A": [{"Cr": -0.27}, {"Cr": -0.28, "As": 0.04}], "moment_within_spheres_of_topmost_atoms_μB": [{"Cr": 3.42}, {"Cr": 3.17}], "their_moment_within_spheres_in_the_crystal_μB": [{"Cr": 2.83}, {"Cr": 3.04}]}, "ground_state": {"method": "r²SCAN", "program": "dft", "energy_above_hull_meV_per_atom": 40, "magnetic_order": "antiferromagnetic"}, "notes_on_the_results": {"notes": ["Another cut of this face gives 0.99 J/m², as the mean of its two sides.", "The remaining notes are on the crystal's structure and ground state.", "Its volume ends 7% larger than in the measured structure from which it began, which is beyond the usual error.", "An estimate puts this formula's other structure higher. It rests on a stored DFT result in the DFT code's r²SCAN.", "Against the structure on which the magnetic orders were first compared, the lowest one's relaxation strains the crystal by up to 3.5% and shifts atoms by up to 0.11 Å."]}, "run_times": {"this_property": ["The learned potential PET-OMat, first guess at the structure, which DFT may not use (28 atoms): 9 s on 4 vCPUs (AMD EPYC).", "The learned potential PET-OMat, screening and relaxations of candidate slabs, 4 runs: from 7 s (at most 97 atoms) to 3.2 min (at most 96 atoms, 7 faces) on 16 vCPUs, summing to 5.5 min.", "r²SCAN relaxation in a fixed cell, 6 runs (spin-polarised, cell with vacuum): from 2.0 min (56 atoms, 30 k-points, 5 steps) to 5.1 min (56 atoms, 20 k-points, 7 steps) on 16 vCPUs, summing to 20 min.", "r²SCAN single point, 9 runs (spin-polarised): from 2.2 min (56 atoms, 75 k-points, cell with vacuum) to 6.5 min (56 atoms, 48 k-points, cell with vacuum) on 16 vCPUs, summing to 33 min.", "r²SCAN single point (56 atoms, 288 k-points, spin-polarised): 4.0 min on 32 vCPUs (Intel Xeon).", "Together these used 18 vCPU-hours.", "These runs were for 6 cuts of its faces together."]}}